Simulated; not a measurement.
{"formula": "Ba3NdRu2O9", "space_group": "P6_3/mmc", "property": "refractive index and optical absorption", "method": {"name": "r²SCAN by independent particles, moved to HSE06's gap, without excitons, local fields, phonons or spin–orbit coupling", "program": "our DFT code", "known_error": "We have no test on magnets or with 4f electrons held in the core, and in our tests on 54 other crystals with direct gaps over 1.2 eV, it missed the refractive index measured below the gap by 3% on average."}, "notes": ["The onsets share the error of HSE06's gap. In our one test on a magnet of a 4d or 5d metal HSE06's gap was about 2 eV wider than the measured one, and in 44 magnetic insulators of 3d metals it missed by 0.7 eV on average.", "The remaining notes are on the crystal's structure and ground state.", "Nd is calculated as trivalent, with its 4f electrons held in the core, so their moment and levels are left out. Its PAW file is pslibrary's, regenerated with an added f projector that was set by agreement with VASP.", "r²SCAN can choose the wrong magnetic order, or give one to a crystal that really has none."], "caution": "Some of these results are doubtful; see the notes after them.", "structure": {"cell": {"a": 5.954, "c": 14.896}, "sites": [["Ba", "2b", 0, 0, 0.25], ["Ba", "4f", "1/3", "2/3", 0.1075], ["Nd", "2a", 0, 0, 0], ["Ru", "4f", "1/3", "2/3", 0.6642], ["O", "6h", 0.5106, 0.0212, 0.25], ["O", "12k", 0.1775, 0.355, 0.594]], "relaxed_in": "r²SCAN", "starting_structure": "a measured one from the Crystallography Open Database"}, "values": {"refractive_index_at_long_wavelengths": 2.39, "electronic_permittivity": 5.72, "refractive_index_at_589_nm": 2.39, "refractive_index_at_589_nm_by_polarisation": {"across c": 2.19, "along c": 2.75}, "birefringence_at_long_wavelengths": 0.294, "birefringence_at_589_nm": 0.649, "abbe_number": null, "onset_of_direct_absorption_at_1_per_μm_eV": 1.72, "onset_above_band_gap_eV": 0.27, "onset_of_direct_absorption_at_10_per_μm_eV": 1.96, "direct_absorption_at_589_nm_per_μm": 9.9, "efficiency_of_an_ideal_solar_cell_0.5_μm_thick_by_direct_absorption_percent": 21.8}, "ground_state": {"method": "r²SCAN", "program": "our DFT code", "energy_above_hull_meV_per_atom": 0, "magnetic_order_without_4f_moments": "antiferromagnetic"}, "notes_on_the_results": {"notes": ["Every transition is moved up by 1.00 eV, which makes the least direct gap 1.60 eV, as in HSE06. The band gap in HSE06 is 1.46 eV, and without phonons nothing is absorbed between the two.", "The transition across r²SCAN's least direct gap is forbidden or nearly so: its Kane energy 2|p|²/m is under 0.01 eV. The first transition at that point whose mean Kane energy is 1 eV or more lies 2.10 eV higher.", "The polarisations' onsets lie close together: their spread, from where one reaches 1 per μm to where all do, is 0.07 eV.", "Up to 9 eV, the mean ε₂, smoothed, has 5 peaks, of which the lowest in energy and the most prominent are 2.4 at 2.0 eV, 5.3 at 2.7 eV, 3.1 at 3.9 eV and 6.7 at 7.9 eV.", "Light of 589 nm lies above the direct gap, so the index there is the real part of a complex one, which we haven't tested and which can change fast with the wavelength. The mean index rises by 0.5197 from 656 to 486 nm, for an Abbe number of 2.7, which doesn't count, since the crystal absorbs at or near those wavelengths.", "Sunlight (AM1.5G) offers 30.5 mA/cm² above the band gap of 1.46 eV, of which a film 500 nm thick on a mirror, with no reflection at its front, absorbs 20.6 by direct transitions. With only the radiative loss of a perfect absorber with that gap, a film's efficiency would be 21.8%. That is as uncertain as the absorption near the edge.", "The shift exceeds the gap that it corrects, so the strength of the absorption near the edge is uncertain. Where that absorption is strong, the index is uncertain too, even at long wavelengths. In a magnet one shift for all transitions is crude, and those within an ion's own shell, which colour many such crystals, are missing. Its magnetic order, with its orbitals, has less symmetry than the given structure, and so adds to any difference between polarisations. Domains, or warmth, would average that part out. The 4f electrons of Nd are held in the core, so every transition from or to them is missing, and the real crystal can absorb light below these onsets.", "The order of its spins splits polarisations that the given structure makes alike, so the spread of the onsets is unsure, and the birefringence may owe something to that order.", "The remaining notes are on the crystal's structure and ground state.", "Without a U, the gap in r²SCAN of a compound with moments on an open d shell can be several times too narrow.", "The ground state leaves out spin–orbit coupling, which is strong on Ru, and can change or remove the moments, and with them the order and any gap."]}, "run_times": {"this_property": ["Our DFT code, HSE06 single point with band energies (60 atoms, 6 k-points, bands at 7 k-points, spin-polarised): 23 min on 32 vCPUs (AMD EPYC).", "Our DFT code, r²SCAN single point with independent-particle optics (60 atoms, 72 k-points, 309 empty bands, spin-polarised): 62 min on 32 vCPUs (AMD EPYC).", "Our DFT code, r²SCAN single point with independent-particle optics (60 atoms, 72 k-points, 1 k-point for the optics, 198 empty bands, spin-polarised): 5.6 min on 16 vCPUs (AMD EPYC).", "Together these used 47 vCPU-hours."]}}